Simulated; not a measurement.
{"formula": "ZnPtF6", "space_group": "R-3", "property": "point defect", "of": {"defect": "In on Zn's site"}, "method": {"name": "r²SCAN supercell at one k-point, searched from several starting structures in PBEsol, corrected for its size, and set against HSE06's band edges", "program": "VASP 6.6.1, with our DFT code for the band edges and the permittivity, and pydefect 0.10.1 for the correction", "known_error": "Twenty donors' levels were 0.15 eV from measured ones on average, but the seven deeper than 0.1 eV were 0.4 off and the worst 1.4; formation energies were 0.5 eV off for Schottky and Frenkel pairs, nearly all in halides, and a like calculation of neutral oxygen vacancies was 0.8 eV off."}, "notes": ["Charges from +1 to −1 were calculated, in a supercell of 64 atoms whose images lie 9.9 Å apart. There, at one k-point, VASP relaxed six defect structures with PBEsol, and then, with r²SCAN, the best at each charge that the defect held. A relaxation stops, often at its first step in the second functional, once it is predicted to gain under 4 meV more in the first or 8 meV in the second, and that gain is counted. One that runs out of steps may have up to 50 meV left. The size correction (after Kumagai and Oba) uses a static permittivity of 5.3 to 6.1 by axis.", "Only the nearest neighbours are listed, so longer bonds may be left out. In such a compound of Pt, HSE06's gap may be too wide as well as too narrow, and the levels' depths err with it. The edges' error also passes into the formation energies of charged states, and of those with a shallow or localised carrier.", "The remaining notes are on the crystal's structure and ground state.", "In our tests on compounds of Rh, Ir, Pd, Pt or Au with oxygen or a halogen, the gap in r²SCAN was typically 30 to 50% narrower than HSE06's, which may itself be too wide.", "With spin–orbit coupling a gap in r²SCAN is usually too narrow, so it needn't be nearer the real one than the gap without."], "values": {"host_band_gap_eV": 4.36, "stable_charges": [1, 0], "further_charges_may_be_stable": true, "transition_levels": [{"charges": "+1/0", "above_valence_band_eV": 2.51, "below_conduction_band_eV": 1.85, "kind": "electron localised at the defect"}], "formation_energy_with_fermi_level_at_valence_band_top_eV": {"+1": -1.85, "0": 0.66}, "formation_energy_with_fermi_level_in_mid_gap_eV": 0.33, "growth_for_these_energies": {"favours_the_defect": "most", "chemical_potentials_from_elements_at_0_K_eV": {"In": -5.67, "Zn": -4.57}, "in_equilibrium_with": ["elemental Pt", "solid InF₃ from the Materials Project", "solid PtInF₇ (structure by analogy)"]}, "unpaired_electrons": {"+1": 0, "0": 1}, "capture_of_a_carrier": {"charge_before": 0, "captures": "hole", "zero_phonon_line_eV": 2.51, "relaxation_energy_eV": 1.03, "mean_phonon_energy_meV": 52, "huang_rhys_factor": 19.7, "classical_barrier_to_nonradiative_capture_eV": 0.53, "emission_peak_if_radiative_eV": 1.48, "emission_width_at_300_K_eV": 0.63}}, "structure": {"cell": {"a": 4.971, "c": 13.79}, "sites": [["Zn", "3a", 0, 0, 0], ["Pt", "3b", 0, 0, 0.5], ["F", "18f", 0.0084, 0.3556, 0.2488]], "relaxed_in": "r²SCAN", "starting_structure": "a measured one from the Crystallography Open Database"}, "ground_state": {"method": "r²SCAN", "program": "our DFT code", "energy_above_hull_meV_per_atom": 0, "magnetic_order": "none"}, "notes_on_the_results": {"notes": ["Aligned by the mean electrostatic potential, HSE06's valence-band top lies 1.16 eV below r²SCAN's, and its conduction-band bottom 0.57 eV above r²SCAN's, whose gap is 2.62 eV with the supercell's settings. These values leave out spin–orbit coupling, which narrows the ground state's gap by 0.11 eV. Unless it is said below, a deep level stays put while those edges move, so its depth changes by that edge's shift.", "At the level (+1/0) the electron is localised on a single Pt (one with 6 F neighbours). Its energy is taken from the orbital that it fills, in the distorted cell with that orbital empty, since r²SCAN would spread it out, and moves with the conduction-band bottom from r²SCAN to HSE06. It isn't known whether the defect can turn negative, since no starting structure put a second electron into the first one's distortion.", "At a charge of +1, it has 6 F at 2.08 Å, where Zn had 6 F at 2.02 Å. At a charge of 0 the defect has the localised electron. 60% of its orbital is on one Pt, with 25% in all on two F nearby. The Pt's 6 bonds to F, of 1.94 to 1.98 Å, lengthen by between 0.02 and 0.20 Å.", "At a charge of 0 the defect can capture a hole from the valence-band top, which frees 2.51 eV. The atoms then move, by 1.9 amu^½ Å in mass-weighted distance, and give 1.03 eV to phonons, so the emission peaks at 1.48 eV. Of that relaxation, 0.27 eV is the correction for the cell's size, mostly for the ions' polarisation beyond it. The motion and its forces are only those within the cell. By the forces that set off that motion, the phonons' mean energy is 52 meV, and so the Huang–Rhys factor is 20. That makes the band 0.55 eV wide at half its height in the cold, and 0.63 eV at 300 K. The two states' parabolas cross 0.53 eV up, which is the classical barrier to capture without light. Any error in HSE06's gap passes into these energies. Stiff modes rule the phonons' mean energy, so the Huang–Rhys factor is a lower bound. The hole is taken from its band's edge, though by this method it first traps itself in this crystal, by 0.64 eV, which would lower the zero-phonon line by as much. In our tests in GaN, this method's emission peaks were 0.15 to 0.9 eV too low.", "By this method an electron also traps itself in the perfect crystal, by 1.02 eV, so no more than the rest of its depth binds it to the defect.", "F₂ is taken as no richer than at 1000 K and 1 bar, and all else is at 0 K. With the Fermi level less than 1.85 eV above the valence-band top its energy is below zero, so it would form until it had pushed the Fermi level back."]}, "run_times": {"this_property": ["Our DFT code, r²SCAN single point (8 atoms, 98 k-points): 3 s on 4 vCPUs (Intel Xeon).", "Our DFT code, HSE06 single point with band energies (8 atoms, 98 k-points, bands at 1 k-point): 16 s on 16 vCPUs (Intel Xeon).", "Our DFT code, r²SCAN single point with band energies (8 atoms, 6×6×6 k-mesh, bands at 4 k-points): 5 s on 4 vCPUs (Intel Xeon).", "Our DFT code, r²SCAN DFPT Γ-point phonons, permittivity and Born charges with their ground state (8 atoms, 196 k-points): 1.9 min on 16 vCPUs (Intel Xeon).", "pydefect, finite-size charge corrections, 10 runs: 2 to 3 s each on 4 vCPUs (AMD EPYC), summing to 22 s.", "Its runs, timed or not, include those on the perfect crystal, and any on an element, but not those behind its hull of competing phases."]}}